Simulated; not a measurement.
{"formula": "La2NiZrS5", "space_group": "Cmc2_1", "property": "band gap", "method": {"name": "HSE06, without phonons or spin–orbit coupling, but for the values that name the coupling", "program": "dft", "known_error": "In our tests on eight compounds of Cr, Fe, Co or Ni without moments, HSE06's gap was always wider than the measured one, by 0.5 to 2.3 eV, about as much as it lay above plain r²SCAN's."}, "notes": ["The change that spin–orbit coupling makes to the gap is from HSE06 made self-consistent with it."], "caution": "The crystal's structure or ground state is in some doubt; see the notes after the results.", "structure": {"cell": {"a": 3.848, "b": 16.507, "c": 11.798}, "sites": [["La", "4a", 0, 0.118, 0], ["La", "4a", 0, 0.1193, 0.3596], ["Ni", "4a", 0, 0.4324, 0.0939], ["Zr", "4a", 0, 0.1774, 0.6802], ["S", "4a", 0, 0.0287, 0.6864], ["S", "4a", 0, 0.3034, 0.3361], ["S", "4a", 0, 0.3064, 0.0305], ["S", "4a", 0, 0.3415, 0.6802], ["S", "4a", 0, 0.5001, 0.9298]], "relaxed_in": "r²SCAN", "starting_structure": "a calculated one from the Alexandria database"}, "values": {"band_gap_eV": 0.47, "gap_type": "direct", "valence_top_at": "Γ", "conduction_bottom_at": "Γ", "least_direct_gap_eV": 0.47, "band_gap_with_spin_orbit_eV": 0.48, "least_direct_gap_with_spin_orbit_eV": 0.48}, "ground_state": {"method": "r²SCAN", "program": "dft", "energy_above_hull_meV_per_atom": 38, "band_gap_eV": 0.0, "magnetic_order": "none"}, "notes_on_the_results": {"notes": ["The remaining notes are on the crystal's structure and ground state.", "The ground state's bands, in r²SCAN, touch or overlap only slightly, and that functional can close a real gap."]}, "run_times": {"this_property": ["HSE06 single point with band energies, 4 runs (18 atoms): from 32 s (81 k-points, bands at 8 k-points) to 56 s (60 k-points, bands at 7 k-points) on 32 vCPUs (AMD EPYC), summing to 3.0 min.", "HSE06 single point with band energies, 2 runs (18 atoms, 10 k-points): 27 s (bands at 4 k-points) and 30 s (bands at 7 k-points) on 16 vCPUs (AMD EPYC).", "HSE06 single point, 2 runs (18 atoms): 37 s (81 k-points) and 37 s (60 k-points) on 32 vCPUs (AMD EPYC).", "HSE06 single point (18 atoms, 10 k-points): 16 s on 16 vCPUs (AMD EPYC).", "r²SCAN+SOC single point with band energies (18 atoms, 80 k-points, with a search for the band edges over many further k-points): 94 s on 16 vCPUs (AMD EPYC).", "HSE06+SOC single point with band energies, 2 runs (18 atoms, 60 k-points): 9.1 min (bands at 2 k-points) and 10 min (bands at 5 k-points) on 16 vCPUs (AMD EPYC).", "Together these used 8.2 vCPU-hours."]}}